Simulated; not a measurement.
{"formula": "Ba2TiVO6", "space_group": "I4/mmm", "property": "magnetic ground state among collinear orders", "method": {"name": "r²SCAN+U (U = 1.4 eV on Ti and 1 eV on V)", "program": "dft", "known_error": "On oxides and halides with a U in our tests, it told rightly whether a magnet has a net moment or is an antiferromagnet in 158 of 184, missed measured ordered moments by 0.3 μB on average, and gave an order to 10 of 11 that really have none. Its competing phases and elements may have used one too. Put on one zero, their energies agreed within 0.13 meV per atom in nine of ten, but about one magnetic run in fifty ended in another state."}, "notes": ["The moments are spins alone, and a site's is that within a sphere whose radius is about 0.4 of its atom's shortest bond.", "A label such as O1 counts that element's sites, in the structure's order.", "A U can give moments to a compound with one d electron that really has none, as it does the metal SrVO₃, and VO₂, whose ions really pair."], "caution": "Some of these results are doubtful; see the notes after them.", "structure": {"cell": {"a": 5.67, "c": 7.851}, "sites": [["Ba", "4d", 0, 0.5, 0.25], ["Ti", "2a", 0, 0, 0], ["V", "2b", 0, 0, 0.5], ["O", "4e", 0, 0, 0.263], ["O", "8h", 0.2454, 0.2454, 0]], "relaxed_in": "r²SCAN+U (U = 1.4 eV on Ti and 1 eV on V)", "starting_structure": "a calculated one from the Alexandria database"}, "values": {"magnetic_order": "antiferromagnetic", "kind_of_order_is_decided_in_this_method": true, "net_moment_μB_per_formula_unit": 0.0, "site_moments_μB": {"V": [0.78, -0.78], "O1": [0.04, -0.04]}, "list_of_orders": [{"order": "the ground state's order (spins opposed in half of the V–V pairs at 5.61 Å and all at 5.67 Å)", "energy_meV_per_magnetic_atom": -14.8}, {"order": "spins opposed in half of the V–V pairs at 5.61 Å and half at 5.67 Å", "energy_meV_per_magnetic_atom": -7.6}, {"order": "parallel spins", "energy_meV_per_magnetic_atom": 0}, {"order": "spins opposed in all of the V–V pairs at 5.61 Å and none at 5.67 Å", "energy_meV_per_magnetic_atom": 0.4}]}, "ground_state": {"method": "r²SCAN+U", "program": "dft", "energy_above_hull_meV_per_atom": 46}, "notes_on_the_results": {"notes": ["By their coarse meshes of k-points, the list's energies can be several meV off.", "The lowest calculated mixture of competing phases rests on the fitted energy of V, with which that metal's compounds are usually off by 0.1 eV for each of its atoms, and seldom by over 0.3. Alloys and other metal-rich compounds of V are left out in r²SCAN+U, and one of them might lower the mixture.", "Spins are opposed in half of the V–V pairs at 5.61 Å and in all at 5.67 Å. The spins form alternating (110) layers, 4.0 Å apart.", "This is the lowest state found from five collinear starts. The list's distances and energies, per V, are from rougher runs with fewer k-points, on the structure relaxed from parallel spins. With the two compared states relaxed and with the full k-points, this state lies 14.8 meV per V below parallel spins. The list leaves out the state without moments, which lies at +567.", "The electrons with a U may settle in several states, and this is the lowest that a search found in this cell."]}}